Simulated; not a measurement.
{"formula": "Ag2SeO3", "space_group": "P2_1/c", "property": "elastic stiffness", "method": {"name": "r²SCAN, from the stresses under strains of about 1% with the atoms relaxed, at 0 K", "program": "dft", "known_error": "In our tests of r²SCAN on semiconductors and insulators without moments, the bulk modulus was typically 6% from the measured one (167 crystals), and the shear modulus 4%, mostly too high (57)."}, "notes": ["The constants are the independent ones, in Voigt's notation, with x along a and y in the plane of a and b.", "The first three moduli are a polycrystal's, as Hill's means of Reuss's and Voigt's bounds, and they give the sound speeds and the Debye temperature. The hydrostatic bulk modulus is a single crystal's, in the limit of zero pressure. The minimum conductivity is Cahill's estimate of what vibrations alone would carry in the same solid fully disordered, at high temperature, and isn't the crystal's.", "An elastically stable crystal can still have unstable vibrations.", "The remaining notes are on the crystal's structure and ground state.", "r²SCAN puts Cu's and Ag's filled d levels too high, so such a compound's gap is typically 0.8 to 1.5 eV too narrow, and can close."], "structure": {"cell": {"a": 4.823, "b": 10.358, "c": 6.982, "beta": 90.37}, "sites": [["Ag", "4e", 0.2227, 0.2493, 0.4034], ["Ag", "4e", 0.2303, 0.5846, 0.3729], ["Se", "4e", 0.2507, 0.5925, 0.8426], ["O", "4e", 0.1041, 0.1066, 0.6442], ["O", "4e", 0.273, 0.0344, 0.1869], ["O", "4e", 0.3118, 0.7188, 0.6885]], "relaxed_in": "r²SCAN", "starting_structure": "a measured one from the Crystallography Open Database"}, "values": {"bulk_modulus_GPa": 45.5, "shear_modulus_GPa": 8.4, "young_modulus_GPa": 23.7, "poisson_ratio": 0.41, "elastically_stable": true, "elastic_constants_GPa": {"C11": 65.4, "C12": 42.1, "C13": 36.9, "C22": 58.6, "C23": 43.1, "C33": 48.3, "C44": 13.3, "C55": 5.7, "C66": 9.7, "C15": -2.1, "C25": 0.5, "C35": -0.5, "C46": -1.6}, "density_g_per_cm3": 6.53, "hydrostatic_bulk_modulus_GPa": 44.6, "bulk_modulus_bounds_GPa": [44.6, 46.3], "shear_modulus_bounds_GPa": [7.7, 9.1], "universal_anisotropy_index": 0.95, "bulk_over_shear_modulus": 5.42, "young_moduli_along_x_y_z_GPa": [32.2, 17.5, 15.6], "linear_compressibilities_along_x_y_z_per_TPa": [5.87, 2.52, 14.0], "longitudinal_sound_speed_km_per_s": 2.95, "transverse_sound_speed_km_per_s": 1.13, "mean_sound_speed_km_per_s": 1.29, "debye_temperature_K": 157, "minimum_lattice_thermal_conductivity_W_per_m_K": 0.49}, "measured": ["Measured: density 5.93 g/cm³ (298 K)."], "ground_state": {"method": "r²SCAN", "program": "dft", "energy_above_hull_meV_per_atom": 0, "magnetic_order": "none"}, "run_times": {"this_property": ["r²SCAN relaxation in a fixed cell for the elastic constants, 9 runs (24 atoms, 48 k-points): from 11 s (1 step) to 34 s (5 steps) on 16 vCPUs (AMD EPYC), summing to 4.0 min."]}}